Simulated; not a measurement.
{"material": "amorphous Ta₂O₅ on Si", "family": "amorphous insulators on silicon, germanium and other cubic channels", "design": {"channel": "Si", "host": "Ta", "guest": null, "share": 0.1, "nitrogen": 0}, "what": "one periodic stack of amorphous Ta₂O₅ and Si(001), with two interfaces", "formula": "Ta30O91Si88", "method": "A stack is periodic, with two abrupt interfaces on Si(001), and has no native oxide, interlayer, hydrogen or fixed charge. The insulator has just enough extra anions to take the electrons of the faces' cut bonds. The insulator was melted and quenched between the faces by the learned potential PET-MAD, with every mass set to 25 u, under restraints that keep the channel whole, its back bonds free of anions, the anions apart and the film unpolarised. Then r²SCAN relaxed it for up to about eight steps at one k-point, with the channel's inner planes held, and lined up the two sides by the potentials at their atoms. The insulator's edges are medians over 6 cells of the glass alone, which PET-MAD quenched and r²SCAN relaxed. They are from PBE0 with 1/ε∞ of exact exchange, in one snapshot of PET-MAD's zero-point and 300 K vibrations. The channel's edges are HSE06's at r²SCAN's lattice, with the valence edge raised as spin–orbit coupling raises r²SCAN's. The code is our DFT code, but for the channel's lattice and spin–orbit shift and the glass's ε∞, which are VASP's.", "check_against_measurements": {"summary": "This method failed its check, against internal photoemission from one group on 12 channels and photoemission from seven groups on silicon. Between channels, a change in the insulator's conduction edge over the channel's valence edge was 0.68 eV off (root mean square), where 0.5 was allowed and predicting no change gives 0.70. A change of insulator was 0.69 eV off for electrons, against 0.64, and 0.87 for holes, against 0.92. Without silica, both were about twice as far off as predicting no change. Against internal photoemission, the conduction edges of insulators other than silica lay 0.5 eV too low on silicon, on average, and 0.5 eV too high on germanium. Barriers for holes were 0.7 eV too high on average, and Al₂O₃'s and HfO₂'s on silicon 0.9 to 2.3 eV too high. Nine of the alloy channels weren't compared, SiGe among them. The channel's gap, which the barrier for electrons subtracts, is unchecked, as are the density, the permittivity and the bonds.", "properties": {}}, "caveats": ["The potential feels no long-range field, and it sets where the ions near the interface end up, and so the interface's dipole. Melting eight pairs again in r²SCAN moved their mean barriers by up to 0.7 eV, and the standard errors leave that out.", "A stack has a gap if r²SCAN gives it over 0.3 eV at its one k-point. The others are averaged in, and the mean is unsound if they are the majority.", "By our own rule, a cell is partly crystallised if its cations' strongest Bragg peak is over half a perfect crystal's. Glassy ones have 0.15 to 0.4 of it, and some lie between.", "The hybrid's gaps of these glasses can miss those of real films by about 2 eV either way. Silica's is 9.9 eV against a measured 8.9 (Afanas'ev and Stesmans, 2000)."], "against_photoemission": "In this design's mean, the barrier for holes is 0.93 eV above one group's measured value.", "this_stack": {"electron_barrier_ev": 0.394, "hole_barrier_ev": 4.168, "r2scan_gap_at_one_k_point_ev": 0.509}, "mean_of_all_stacks": {"electron_barrier_ev": 0.481, "hole_barrier_ev": 4.081, "percent_with_a_gap": 60.0}, "partly_crystallised": false, "strongest_bragg_peak_of_the_cations": 0.262, "mean_atom_of_the_channel_faces": {"bonds_to_insulator_anions": 2.125, "bonds_to_insulator_cations": 0.0, "bonds_along_the_face": 0.0, "share_with_under_four_bonds": 0.0}, "largest_force_left_ev_angstrom": 0.123, "quench_ps": 13.8, "structure_from_learned_potential": {"lattice_angstrom": [[10.88, 0.0, 0.0], [0.0, 10.88, 0.0], [0.0, 0.0, 32.788]], "sites_fractional": [["Si", 0.0218, 0.0281, 0.4164], ["Si", 0.2887, 0.3119, 0.418], ["Si", 0.0511, 0.5462, 0.416], ["Si", 0.2479, 0.7536, 0.4032], ["Si", 0.4422, 0.9598, 0.414], ["Si", 0.7628, 0.241, 0.4192], ["Si", 0.5062, 0.5008, 0.4054], ["Si", 0.7053, 0.7089, 0.4205], ["Si", 0.1348, 0.3895, 0.3726], ["Si", 0.3669, 0.1335, 0.3779], ["Si", 0.1212, 0.8895, 0.3703], ["Si", 0.3779, 0.6254, 0.3665], ["Si", 0.638, 0.3649, 0.3738], ["Si", 0.869, 0.1142, 0.3738], ["Si", 0.6129, 0.8669, 0.378], ["Si", 0.8747, 0.627, 0.3799], ["Si", 0.0003, 0.2507, 0.3344], ["Si", 0.2524, 0.0098, 0.3313], ["Si", 0.9933, 0.7528, 0.3337], ["Si", 0.2513, 0.5015, 0.3281], ["Si", 0.5015, 0.2464, 0.3336], ["Si", 0.742, 0.9918, 0.3337], ["Si", 0.5036, 0.7534, 0.3298], ["Si", 0.7573, 0.5002, 0.3337], ["Si", 0.125, 0.125, 0.2903], ["Si", 0.375, 0.375, 0.2903], ["Si", 0.125, 0.625, 0.2903], ["Si", 0.375, 0.875, 0.2903], ["Si", 0.625, 0.125, 0.2903], ["Si", 0.875, 0.375, 0.2903], ["Si", 0.625, 0.625, 0.2903], ["Si", 0.875, 0.875, 0.2903], ["Si", 0.0, 0.0, 0.2489], ["Si", 0.25, 0.25, 0.2489], ["Si", 0.0, 0.5, 0.2489], ["Si", 0.25, 0.75, 0.2489], ["Si", 0.5, 0.0, 0.2489], ["Si", 0.75, 0.25, 0.2489], ["Si", 0.5, 0.5, 0.2489], ["Si", 0.75, 0.75, 0.2489], ["Si", 0.125, 0.375, 0.2074], ["Si", 0.375, 0.125, 0.2074], ["Si", 0.125, 0.875, 0.2074], ["Si", 0.375, 0.625, 0.2074], ["Si", 0.625, 0.375, 0.2074], ["Si", 0.875, 0.125, 0.2074], ["Si", 0.625, 0.875, 0.2074], ["Si", 0.875, 0.625, 0.2074], ["Si", 0.0, 0.25, 0.1659], ["Si", 0.25, 0.0, 0.1659], ["Si", 0.0, 0.75, 0.1659], ["Si", 0.25, 0.5, 0.1659], ["Si", 0.5, 0.25, 0.1659], ["Si", 0.75, 0.0, 0.1659], ["Si", 0.5, 0.75, 0.1659], ["Si", 0.75, 0.5, 0.1659], ["Si", 0.125, 0.125, 0.1244], ["Si", 0.375, 0.375, 0.1244], ["Si", 0.125, 0.625, 0.1244], ["Si", 0.375, 0.875, 0.1244], ["Si", 0.625, 0.125, 0.1244], ["Si", 0.875, 0.375, 0.1244], ["Si", 0.625, 0.625, 0.1244], ["Si", 0.875, 0.875, 0.1244], ["Si", 0.9942, 0.0072, 0.0854], ["Si", 0.2527, 0.2444, 0.0841], ["Si", 0.0014, 0.4978, 0.0812], ["Si", 0.2531, 0.7472, 0.0834], ["Si", 0.5012, 0.9983, 0.0806], ["Si", 0.746, 0.2551, 0.0799], ["Si", 0.5007, 0.5001, 0.0835], ["Si", 0.7534, 0.7462, 0.0826], ["Si", 0.1312, 0.3646, 0.0426], ["Si", 0.3686, 0.1213, 0.039], ["Si", 0.1206, 0.8797, 0.0483], ["Si", 0.3703, 0.6129, 0.042], ["Si", 0.6215, 0.3869, 0.0372], ["Si", 0.8722, 0.1229, 0.0404], ["Si", 0.6295, 0.8696, 0.0401], ["Si", 0.8736, 0.6214, 0.0401], ["Si", 0.0174, 0.2278, 0.0002], ["Si", 0.2133, 0.0115, 0.0012], ["Si", 0.9903, 0.7707, 0.0056], ["Si", 0.2556, 0.473, 0.9927], ["Si", 0.4681, 0.2742, 0.0009], ["Si", 0.7829, 0.9673, 0.9997], ["Si", 0.5132, 0.7273, 0.0019], ["Si", 0.6905, 0.5087, 0.9783], ["O", 0.0126, 0.9628, 0.4623], ["O", 0.6908, 0.8363, 0.6753], ["O", 0.1096, 0.4845, 0.9721], ["O", 0.7017, 0.3453, 0.7164], ["O", 0.3035, 0.579, 0.958], ["O", 0.0073, 0.6322, 0.742], ["Ta", 0.9639, 0.2531, 0.5606], ["O", 0.0661, 0.268, 0.8087], ["O", 0.4818, 0.2284, 0.8899], ["O", 0.9686, 0.2961, 0.9599], ["Ta", 0.6234, 0.1123, 0.9223], ["O", 0.7146, 0.0706, 0.8724], ["Ta", 0.6965, 0.7225, 0.6288], ["O", 0.2173, 0.3038, 0.4614], ["O", 0.4334, 0.1139, 0.8202], ["Ta", 0.5662, 0.3783, 0.8907], ["Ta", 0.6762, 0.3637, 0.7838], ["O", 0.6836, 0.1608, 0.4537], ["Ta", 0.8956, 0.7445, 0.8746], ["Ta", 0.9519, 0.0026, 0.5146], ["Ta", 0.3744, 0.1753, 0.6519], ["O", 0.0747, 0.331, 0.5257], ["O", 0.0325, 0.8781, 0.8938], ["O", 0.3439, 0.8496, 0.4269], ["O", 0.0578, 0.0764, 0.7564], ["O", 0.749, 0.7642, 0.4647], ["O", 0.4065, 0.4056, 0.4275], ["O", 0.3368, 0.6706, 0.8223], ["O", 0.5894, 0.6202, 0.6022], ["Ta", 0.1652, 0.576, 0.7269], ["O", 0.7776, 0.9964, 0.5074], ["O", 0.7278, 0.823, 0.5851], ["O", 0.2683, 0.3162, 0.651], ["O", 0.5661, 0.238, 0.7701], ["O", 0.2913, 0.0543, 0.6323], ["O", 0.5629, 0.5008, 0.7679], ["Ta", 0.3807, 0.0523, 0.8688], ["Ta", 0.2949, 0.5639, 0.8648], ["Ta", 0.1352, 0.2317, 0.7557], ["O", 0.6962, 0.3705, 0.6249], ["O", 0.104, 0.1065, 0.9789], ["O", 0.5294, 0.7626, 0.7359], ["Ta", 0.0775, 0.4113, 0.8412], ["O", 0.4945, 0.0009, 0.9097], ["O", 0.9462, 0.3579, 0.8797], ["O", 0.816, 0.4711, 0.7711], ["O", 0.8114, 0.6227, 0.8404], ["O", 0.1348, 0.899, 0.8039], ["Ta", 0.6351, 0.2431, 0.5805], ["Ta", 0.7285, 0.5087, 0.5738], ["O", 0.5211, 0.1878, 0.6189], ["Ta", 0.9706, 0.9575, 0.789], ["O", 0.9178, 0.0597, 0.8288], ["Ta", 0.0369, 0.3013, 0.4678], ["O", 0.3714, 0.9424, 0.766], ["O", 0.3582, 0.5577, 0.7126], ["Ta", 0.7449, 0.8033, 0.5223], ["O", 0.0318, 0.4772, 0.4595], ["Ta", 0.5167, 0.5976, 0.7251], ["O", 0.9269, 0.7984, 0.8136], ["O", 0.6043, 0.9948, 0.7522], ["Ta", 0.6096, 0.0515, 0.4932], ["O", 0.8301, 0.496, 0.9604], ["O", 0.244, 0.7167, 0.8943], ["Ta", 0.4603, 0.0991, 0.7602], ["O", 0.6072, 0.4523, 0.9408], ["O", 0.2334, 0.7249, 0.7506], ["O", 0.5996, 0.6007, 0.4294], ["Ta", 0.7561, 0.4359, 0.6745], ["O", 0.3572, 0.3614, 0.9812], ["O", 0.0846, 0.238, 0.6989], ["O", 0.1543, 0.4171, 0.7472], ["O", 0.898, 0.8764, 0.9849], ["O", 0.1468, 0.4748, 0.8929], ["O", 0.0994, 0.7337, 0.9724], ["O", 0.0696, 0.164, 0.4295], ["O", 0.6082, 0.3942, 0.5534], ["O", 0.0414, 0.2979, 0.6103], ["O", 0.9278, 0.1811, 0.5006], ["Ta", 0.8392, 0.1876, 0.8641], ["O", 0.4225, 0.7913, 0.967], ["O", 0.7385, 0.6286, 0.5336], ["O", 0.8613, 0.4078, 0.5612], ["O", 0.0283, 0.5513, 0.8164], ["O", 0.2505, 0.4361, 0.828], ["O", 0.754, 0.7132, 0.7568], ["O", 0.5896, 0.8859, 0.5161], ["O", 0.6461, 0.5807, 0.6835], ["O", 0.9185, 0.8365, 0.5309], ["O", 0.3473, 0.9019, 0.848], ["O", 0.9585, 0.1196, 0.9051], ["O", 0.2948, 0.1916, 0.76], ["O", 0.024, 0.0779, 0.5605], ["Ta", 0.6926, 0.8593, 0.7327], ["Ta", 0.8782, 0.6245, 0.7868], ["O", 0.7913, 0.2621, 0.8148], ["O", 0.4373, 0.5019, 0.8855], ["O", 0.6269, 0.645, 0.9828], ["O", 0.4383, 0.1247, 0.7023], ["O", 0.1509, 0.6583, 0.4261], ["Ta", 0.2602, 0.7424, 0.9493], ["Ta", 0.0876, 0.018, 0.9173], ["Ta", 0.2843, 0.8251, 0.7947], ["O", 0.7173, 0.2706, 0.903], ["O", 0.5472, 0.2014, 0.9662], ["O", 0.7716, 0.8122, 0.8983], ["O", 0.2253, 0.9375, 0.9555], ["O", 0.2135, 0.0903, 0.8857], ["O", 0.8742, 0.3196, 0.4391], ["Ta", 0.9844, 0.4592, 0.9335], ["O", 0.7277, 0.0273, 0.9577], ["O", 0.9603, 0.6196, 0.9092], ["O", 0.8475, 0.9329, 0.7472], ["O", 0.138, 0.532, 0.6714], ["Ta", 0.0976, 0.3618, 0.6604], ["O", 0.478, 0.0192, 0.4586], ["O", 0.5617, 0.1524, 0.5357], ["O", 0.6234, 0.4113, 0.8385], ["O", 0.814, 0.5952, 0.6228], ["O", 0.9236, 0.4145, 0.6742], ["O", 0.7926, 0.1814, 0.5762]]}, "structure_after_r2scan": {"lattice_angstrom": [[10.88, 0.0, 0.0], [0.0, 10.88, 0.0], [0.0, 0.0, 32.788]], "sites_fractional": [["Si", 0.0242, 0.0299, 0.4148], ["Si", 0.2901, 0.3128, 0.4178], ["Si", 0.0516, 0.5484, 0.4159], ["Si", 0.2492, 0.7536, 0.4034], ["Si", 0.4411, 0.9599, 0.4147], ["Si", 0.7644, 0.2428, 0.4173], ["Si", 0.5068, 0.5009, 0.4057], ["Si", 0.7055, 0.7062, 0.4195], ["Si", 0.1352, 0.3901, 0.3729], ["Si", 0.3679, 0.1341, 0.3782], ["Si", 0.1234, 0.8897, 0.3702], ["Si", 0.3783, 0.6252, 0.367], ["Si", 0.6383, 0.3667, 0.3734], ["Si", 0.8693, 0.1132, 0.3735], ["Si", 0.6124, 0.8671, 0.379], ["Si", 0.8754, 0.6274, 0.3796], ["Si", 0.0014, 0.2509, 0.3341], ["Si", 0.2537, 0.0105, 0.3311], ["Si", 0.9942, 0.7536, 0.3334], ["Si", 0.2519, 0.5022, 0.3282], ["Si", 0.5022, 0.2467, 0.3334], ["Si", 0.7416, 0.9912, 0.3334], ["Si", 0.503, 0.7531, 0.33], ["Si", 0.7579, 0.5009, 0.3332], ["Si", 0.125, 0.125, 0.2903], ["Si", 0.375, 0.375, 0.2903], ["Si", 0.125, 0.625, 0.2903], ["Si", 0.375, 0.875, 0.2903], ["Si", 0.625, 0.125, 0.2903], ["Si", 0.875, 0.375, 0.2903], ["Si", 0.625, 0.625, 0.2903], ["Si", 0.875, 0.875, 0.2903], ["Si", 0.0, 0.0, 0.2489], ["Si", 0.25, 0.25, 0.2489], ["Si", 0.0, 0.5, 0.2489], ["Si", 0.25, 0.75, 0.2489], ["Si", 0.5, 0.0, 0.2489], ["Si", 0.75, 0.25, 0.2489], ["Si", 0.5, 0.5, 0.2489], ["Si", 0.75, 0.75, 0.2489], ["Si", 0.125, 0.375, 0.2074], ["Si", 0.375, 0.125, 0.2074], ["Si", 0.125, 0.875, 0.2074], ["Si", 0.375, 0.625, 0.2074], ["Si", 0.625, 0.375, 0.2074], ["Si", 0.875, 0.125, 0.2074], ["Si", 0.625, 0.875, 0.2074], ["Si", 0.875, 0.625, 0.2074], ["Si", 0.0, 0.25, 0.1659], ["Si", 0.25, 0.0, 0.1659], ["Si", 0.0, 0.75, 0.1659], ["Si", 0.25, 0.5, 0.1659], ["Si", 0.5, 0.25, 0.1659], ["Si", 0.75, 0.0, 0.1659], ["Si", 0.5, 0.75, 0.1659], ["Si", 0.75, 0.5, 0.1659], ["Si", 0.125, 0.125, 0.1244], ["Si", 0.375, 0.375, 0.1244], ["Si", 0.125, 0.625, 0.1244], ["Si", 0.375, 0.875, 0.1244], ["Si", 0.625, 0.125, 0.1244], ["Si", 0.875, 0.375, 0.1244], ["Si", 0.625, 0.625, 0.1244], ["Si", 0.875, 0.875, 0.1244], ["Si", 0.9957, 0.0062, 0.0857], ["Si", 0.2518, 0.2436, 0.0841], ["Si", 0.9985, 0.4983, 0.0808], ["Si", 0.2554, 0.7454, 0.0839], ["Si", 0.5015, 0.9973, 0.0811], ["Si", 0.7463, 0.2534, 0.0805], ["Si", 0.5024, 0.4978, 0.0837], ["Si", 0.7554, 0.7443, 0.0826], ["Si", 0.1292, 0.3635, 0.0428], ["Si", 0.3673, 0.1175, 0.0393], ["Si", 0.12, 0.8749, 0.049], ["Si", 0.3696, 0.6093, 0.0426], ["Si", 0.6204, 0.3805, 0.0375], ["Si", 0.8713, 0.1206, 0.0409], ["Si", 0.6276, 0.8668, 0.0408], ["Si", 0.8635, 0.6121, 0.0373], ["Si", 0.0165, 0.2244, 0.0013], ["Si", 0.2114, 0.0073, 0.0027], ["Si", 0.9894, 0.7652, 0.0075], ["Si", 0.2561, 0.4692, 0.9952], ["Si", 0.467, 0.2705, 0.002], ["Si", 0.7835, 0.9624, 0.0018], ["Si", 0.5116, 0.7237, 0.0035], ["Si", 0.7007, 0.5109, 0.9836], ["O", 0.0172, 0.9629, 0.4612], ["O", 0.6952, 0.8357, 0.6755], ["O", 0.1109, 0.4792, 0.9711], ["O", 0.7114, 0.3502, 0.7167], ["O", 0.3026, 0.5741, 0.9586], ["O", 0.017, 0.631, 0.7429], ["Ta", 0.9674, 0.2527, 0.5595], ["O", 0.0737, 0.2672, 0.8082], ["O", 0.4875, 0.229, 0.8909], ["O", 0.9684, 0.2909, 0.9602], ["Ta", 0.6283, 0.1099, 0.9239], ["O", 0.7235, 0.0644, 0.8737], ["Ta", 0.697, 0.7233, 0.6277], ["O", 0.2177, 0.3063, 0.4614], ["O", 0.4448, 0.112, 0.8201], ["Ta", 0.5743, 0.3788, 0.8935], ["Ta", 0.685, 0.3625, 0.7863], ["O", 0.683, 0.1631, 0.4518], ["Ta", 0.9031, 0.7445, 0.8758], ["Ta", 0.9547, 0.0039, 0.5126], ["Ta", 0.3786, 0.1698, 0.6513], ["O", 0.0745, 0.3342, 0.5251], ["O", 0.039, 0.8777, 0.8937], ["O", 0.3437, 0.8495, 0.4279], ["O", 0.0674, 0.0741, 0.7563], ["O", 0.7551, 0.7598, 0.4638], ["O", 0.4077, 0.4064, 0.4284], ["O", 0.3412, 0.6698, 0.8224], ["O", 0.5898, 0.6196, 0.6022], ["Ta", 0.1741, 0.5752, 0.7266], ["O", 0.7811, 0.9966, 0.5041], ["O", 0.7285, 0.8221, 0.5841], ["O", 0.2715, 0.3098, 0.6517], ["O", 0.5738, 0.239, 0.7697], ["O", 0.2956, 0.0461, 0.6338], ["O", 0.5707, 0.5001, 0.7702], ["Ta", 0.3885, 0.053, 0.869], ["Ta", 0.3018, 0.5629, 0.8656], ["Ta", 0.1413, 0.2314, 0.7556], ["O", 0.6977, 0.3702, 0.625], ["O", 0.1041, 0.1039, 0.9797], ["O", 0.5359, 0.7601, 0.7396], ["Ta", 0.0848, 0.4116, 0.8412], ["O", 0.5016, 0.9974, 0.9086], ["O", 0.9537, 0.3533, 0.8793], ["O", 0.8245, 0.4694, 0.7735], ["O", 0.815, 0.6257, 0.8402], ["O", 0.1411, 0.8928, 0.803], ["Ta", 0.6378, 0.2418, 0.5798], ["Ta", 0.7291, 0.5091, 0.5728], ["O", 0.5225, 0.184, 0.6174], ["Ta", 0.9771, 0.9555, 0.788], ["O", 0.9265, 0.0572, 0.8281], ["Ta", 0.0377, 0.3053, 0.4665], ["O", 0.3768, 0.9449, 0.7658], ["O", 0.3681, 0.554, 0.7142], ["Ta", 0.7487, 0.804, 0.5201], ["O", 0.03, 0.4808, 0.4598], ["Ta", 0.5258, 0.595, 0.727], ["O", 0.9325, 0.7984, 0.8137], ["O", 0.6093, 0.9944, 0.7518], ["Ta", 0.6114, 0.0535, 0.4907], ["O", 0.8319, 0.4925, 0.9578], ["O", 0.2498, 0.7147, 0.8946], ["Ta", 0.4673, 0.1009, 0.7602], ["O", 0.6152, 0.445, 0.9436], ["O", 0.2433, 0.7247, 0.7493], ["O", 0.5999, 0.5998, 0.4304], ["Ta", 0.7608, 0.4376, 0.6736], ["O", 0.3578, 0.358, 0.9819], ["O", 0.0827, 0.2406, 0.6994], ["O", 0.1639, 0.4183, 0.7481], ["O", 0.8973, 0.8717, 0.9866], ["O", 0.154, 0.4722, 0.8925], ["O", 0.098, 0.7287, 0.9732], ["O", 0.0724, 0.1645, 0.4296], ["O", 0.6091, 0.394, 0.5536], ["O", 0.046, 0.298, 0.6098], ["O", 0.9273, 0.1842, 0.5006], ["Ta", 0.8453, 0.1816, 0.8653], ["O", 0.4176, 0.7892, 0.9696], ["O", 0.7382, 0.6292, 0.5331], ["O", 0.8618, 0.4081, 0.5609], ["O", 0.0346, 0.5544, 0.8179], ["O", 0.2569, 0.4356, 0.8281], ["O", 0.7617, 0.7112, 0.7563], ["O", 0.5952, 0.8861, 0.514], ["O", 0.6496, 0.5808, 0.6839], ["O", 0.9202, 0.8402, 0.531], ["O", 0.3532, 0.9033, 0.8472], ["O", 0.9653, 0.1179, 0.9051], ["O", 0.3019, 0.1936, 0.7601], ["O", 0.0269, 0.0801, 0.5592], ["Ta", 0.6962, 0.8573, 0.7325], ["Ta", 0.8852, 0.6253, 0.7877], ["O", 0.7967, 0.2549, 0.8146], ["O", 0.4454, 0.5006, 0.8855], ["O", 0.6198, 0.6403, 0.9822], ["O", 0.4438, 0.1254, 0.7022], ["O", 0.1522, 0.6591, 0.4268], ["Ta", 0.259, 0.736, 0.9504], ["Ta", 0.0958, 0.0168, 0.918], ["Ta", 0.2926, 0.824, 0.7943], ["O", 0.725, 0.2649, 0.9039], ["O", 0.546, 0.1952, 0.9668], ["O", 0.7794, 0.8087, 0.9005], ["O", 0.2238, 0.9347, 0.9566], ["O", 0.2216, 0.0901, 0.8866], ["O", 0.8744, 0.3205, 0.4387], ["Ta", 0.9852, 0.4533, 0.9339], ["O", 0.7295, 0.0234, 0.9591], ["O", 0.9663, 0.6167, 0.908], ["O", 0.8519, 0.9313, 0.7473], ["O", 0.1465, 0.5305, 0.6713], ["Ta", 0.1015, 0.3611, 0.6598], ["O", 0.4724, 0.0225, 0.4595], ["O", 0.5696, 0.1525, 0.5345], ["O", 0.6363, 0.4094, 0.8405], ["O", 0.8151, 0.5965, 0.6219], ["O", 0.9292, 0.4188, 0.6728], ["O", 0.7957, 0.1811, 0.577]]}, "definitions": "The barrier for holes is the channel's valence edge less the insulator's, and that for electrons is the insulator's conduction edge less the channel's. By our own rule, the glass's valence edge passes over one filled level for every 20 anions, which in oxides usually puts it 0.2 to 0.7 eV under the highest, and with nitrogen can put it further. Its conduction edge passes over up to as many empty levels that are spread over fewer than ten atoms.", "run_times": ["r²SCAN and HSE06 on the channel's crystal in our DFT code (8 atoms): 26 s on 16 vCPUs (Intel Xeon).", "melt, quench and vibrations of the glass with PET-MAD, 6 runs (98 atoms): 900 to 1,981 s each on 4 vCPUs (AMD EPYC, Intel Xeon).", "r²SCAN relaxation of the glass in our DFT code, 6 runs (98 atoms): 135 to 507 s each on 16 vCPUs (AMD EPYC, Intel Xeon).", "levels of the glass in our DFT code, once with HSE06 and twice with dielectric-dependent PBE0, 6 runs (98 atoms): 205 to 414 s each on 16 vCPUs (AMD EPYC).", "melt and quench of the insulator on the channel with PET-MAD, 10 runs (209 atoms): 581 to 1,205 s each on 16 vCPUs (AMD EPYC, Intel Xeon).", "r²SCAN relaxation of the stack in our DFT code, 10 runs (209 atoms): 126 to 290 s each on 16 vCPUs (AMD EPYC, Intel Xeon)."]}